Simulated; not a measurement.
{"formula": "Nd2O2Se", "space_group": "P-3m1", "property": "vacancy", "of": {"defect": "Nd vacancy", "charge": 0}, "method": {"name": "r²SCAN supercell, relaxed in a fixed cell", "program": "our DFT code", "known_error": "In 25 pure metals the vacancy's energy was 0.3 eV from the measured one on average and up to 1.1 eV off, and five vacancies other than O's in compounds with a gap were 0.2 to 1.1 eV too low; no alloy or metallic compound was checked, and of magnetic compounds only two oxides, whose O vacancies were 0.3 and 0.9 eV too high."}, "notes": ["It is in a supercell of 60 atoms that repeats every 10.7 Å.", "The 4f electrons of Nd are held in the core, so a vacancy's electrons or holes can't change their number here. If they do in the real crystal, the vacancy takes less energy.", "In the compound the chemical potential of Nd is at most its element's, and wherever it is lower, the vacancy costs less by as much.", "Only the neutral defect was calculated, though in a crystal with a gap a charged one may cost less.", "The remaining notes are on the crystal's structure and ground state.", "Nd is calculated as trivalent, with its 4f electrons held in the core, so their moment and levels are left out. Its PAW file is pslibrary's, regenerated with an added f projector that was set by agreement with VASP.", "The gap in r²SCAN is usually too narrow, but the 4f levels that are left out, above all Pr's and Tb's, can really lie inside a wide gap, and make the real one narrower still."], "caution": "Some of these results are doubtful; see the notes after them.", "values": {"formation_energy_with_its_atom_put_in_its_element_eV": 10.67, "the_same_with_no_atom_moved_eV": 12.78, "element_as": "double hcp Nd (space group P6_3/mmc)", "change_of_net_moment_without_4f_moments_muB": 1.0}, "structure": {"cell": {"a": 4.005, "c": 7.042}, "sites": [["Nd", "2d", "1/3", "2/3", 0.2885], ["O", "2d", "1/3", "2/3", 0.6255], ["Se", "1a", 0, 0, 0]], "relaxed_in": "r²SCAN", "starting_structure": "a measured one from the Crystallography Open Database"}, "ground_state": {"method": "r²SCAN", "program": "our DFT code", "energy_above_hull_meV_per_atom": 0, "magnetic_order_without_4f_moments": "none"}, "notes_on_the_results": {"notes": ["Relaxing moves the nearest atoms: 4 O by 0.20 to 0.44 Å outwards. The distances that shorten by 0.4 Å or more, to under 3.6 Å, are 1 Se–Se from 4.01 to 2.38 Å and 1 Se–Se from 4.01 to 2.96 Å. One further Se atom moves by 1.6 Å.", "The crystal's gap in r²SCAN is 2.51 eV, and the vacancy leaves 1.0 empty states in it, about 0.8 eV above the valence band, and 2.0 empty states in it, about 1.5 eV above the valence band.", "Many real oxides, nitrides and halides trap a hole on one or two anions beside a cation's vacancy, and a functional without exact exchange tends to spread it. So such a vacancy's empty levels may lie much deeper in the gap, and nothing here shows that it is a shallow acceptor.", "A learned potential (PET-OMat) gave DFT its first guess. It also pushed the atoms around this vacancy to look for other minima, and the lowest that it reached in that way led DFT to the form that counts. Such a search can miss a still lower one. Six further starting structures for DFT had a new bond between two of the vacancy's anions, or one anion moved into the empty site. Those gave no clearly lower form. Also relaxed: the same site from a starting structure with bonded anions, 0.12 eV higher (its largest move is Se's 2.13 Å and its shortest new contact is O–Se at 1.87 Å); the same site from its first guess, 0.30 eV higher (its largest move is O's 0.40 Å); the same site from a starting structure with an anion in the empty site, 1.96 eV higher (its largest move is O's 2.10 Å and its shortest new contact is O–O at 1.48 Å); the same site from a starting structure with bonded anions, 2.17 eV higher.", "The remaining notes are on the crystal's structure and ground state.", "Learned potentials relaxed some other structures of this formula and put them higher, and DFT didn't calculate them, so one may still be lower."]}, "run_times": {"this_property": ["The learned potential PET-OMat, relaxations of a supercell with a vacancy (59 atoms, 1 defect position): 27 s on 16 vCPUs (Intel Xeon).", "Our DFT code, r²SCAN relaxation in a fixed cell, 16 runs (9 k-points): from 20 s (59 atoms, 5 steps) to 2.9 min (59 atoms, spin-polarised, 10 steps) on 16 vCPUs (AMD EPYC), summing to 20 min.", "Our DFT code, r²SCAN single point, 21 runs (59 atoms, spin-polarised): from 23 s (9 k-points) to 2.2 min (3×3×3 k-mesh) on 16 vCPUs (AMD EPYC), summing to 20 min.", "Our DFT code, r²SCAN single point, 2 runs (5 atoms): 6 s (108 k-points) and 8 s (324 k-points) on 4 vCPUs (AMD EPYC).", "Together these used 11 vCPU-hours.", "Its runs, timed or not, include those on the perfect crystal, but not any shared ones behind its element's energy."]}}